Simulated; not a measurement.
{"formula": "CaBr2", "space_group": "Pnnm", "property": "phonon spectrum", "method": {"name": "harmonic phonons by finite displacements in r²SCAN+rVV10", "program": "The DFT code for the forces and phonopy 4.13 for the interpolation, with our own scripts for the force constants and sums", "known_error": "In our tests of r²SCAN on insulators without moments, the highest optical frequency at Γ, without any longitudinal shift, was typically 1.3% from the measured one (91 crystals) and the entropy at 298 K 1.2% (62), with nine in ten within about 6 and 4%, but one soft polar mode was 30% too low."}, "notes": ["The force constants are from frozen waves at 15 distinct wavevectors, on a superlattice that is at least 17 Å across.", "The LO–TO splitting is from Born charges and ε∞ found by perturbation theory with r²SCAN.", "The optical frequencies at Γ are without the shift of the longitudinal modes.", "The sums over the modes are given whether or not the crystal survives to each temperature, and leave out anharmonicity and thermal expansion.", "An instability between the calculated wavevectors could be missed, as could a weak one to a uniform strain.", "The Debye temperature is that of a Debye spectrum with the same mean frequency, and can lie far from the usual one, which rests on the sound waves.", "The dispersion's lines are in the reciprocal axes of the conventional cell, and run from Γ up to the wave that doubles the primitive cell. A point with * is interpolated, which is least sure for the lowest branches, and can make a real mode imaginary. At ζ = 0 the longitudinal modes have their shift for that direction.", "Wavevectors q are in the reciprocal axes of the conventional cell.", "The remaining notes are on the crystal's structure and ground state.", "A real form can lie above another if it is made at high pressure or temperature. DFT can also misrank two forms, as r²SCAN puts rutile above anatase, and hcp Co above bcc.", "The gap of a halide in r²SCAN+rVV10 is typically 25 to 35% too narrow, by our tests."], "structure": {"cell": {"a": 6.497, "b": 6.896, "c": 4.299}, "sites": [["Ca", "2a", 0, 0, 0], ["Br", "4g", 0.2562, 0.3432, 0]], "relaxed_in": "r²SCAN+rVV10", "starting_structure": "a measured one from the Crystallography Open Database"}, "values": {"has_imaginary_modes": false, "highest_frequency_cm-1": 262, "optical_frequencies_at_gamma_cm-1": [45, 51, 54, 65, 77, 99, 100, 132, 158, 184, 186, 191, 191, 209, 216], "highest_longitudinal_frequency_at_gamma_cm-1": 262, "frequencies_at_zone_boundary_cm-1": {"q = (1/2, 0, 0)": [35, 35, 37, 37, 63, 63, 91, 91, 100, 100, 114, 114, 191, 191, 195, 195, 239, 239], "q = (1/2, 1/2, 0)": [37, 37, 39, 39, 50, 50, 62, 62, 100, 100, 152, 152, 186, 186, 190, 190, 222, 222], "q = (1/2, 1/2, 1/2)": [37, 37, 46, 46, 70, 70, 100, 100, 106, 106, 132, 132, 174, 174, 188, 188, 229, 229], "q = (0, 1/2, 0)": [39, 39, 40, 40, 59, 59, 95, 95, 100, 100, 116, 116, 191, 191, 195, 195, 235, 235], "q = (1/2, 0, 1/2)": [39, 39, 58, 58, 64, 64, 80, 80, 111, 111, 132, 132, 174, 174, 190, 190, 229, 229], "q = (0, 0, 1/2)": [44, 44, 59, 59, 60, 60, 95, 95, 117, 117, 125, 125, 174, 174, 183, 183, 234, 234], "q = (0, 1/2, 1/2)": [47, 47, 49, 49, 59, 59, 79, 79, 108, 108, 134, 134, 174, 174, 191, 191, 237, 237]}, "dispersion_cm-1": {"(ζ, 0, 0)": {"ζ = 0": [0, 0, 0, 45, 51, 54, 74, 77, 99, 100, 132, 158, 184, 191, 191, 201, 216, 254], "ζ = 1/8*": [10, 16, 20, 44, 53, 53, 76, 76, 99, 100, 130, 152, 185, 191, 191, 201, 218, 253], "ζ = 1/4*": [20, 28, 35, 44, 49, 60, 75, 81, 100, 100, 123, 140, 188, 191, 191, 200, 225, 248], "ζ = 3/8*": [29, 33, 36, 44, 55, 67, 79, 90, 100, 100, 115, 125, 191, 191, 191, 198, 232, 244], "ζ = 1/2": [35, 35, 37, 37, 63, 63, 91, 91, 100, 100, 114, 114, 191, 191, 195, 195, 239, 239]}, "(0, ζ, 0)": {"ζ = 0": [0, 0, 0, 45, 54, 59, 65, 77, 99, 100, 132, 158, 186, 191, 191, 209, 214, 253], "ζ = 1/8*": [11, 16, 21, 44, 53, 62, 66, 77, 99, 100, 131, 152, 188, 191, 191, 211, 212, 252], "ζ = 1/4*": [21, 29, 38, 43, 50, 67, 71, 81, 99, 100, 128, 139, 190, 191, 191, 207, 219, 248], "ζ = 3/8*": [31, 36, 41, 45, 51, 65, 84, 91, 100, 100, 122, 124, 191, 191, 192, 200, 227, 242], "ζ = 1/2": [39, 39, 40, 40, 59, 59, 95, 95, 100, 100, 116, 116, 191, 191, 195, 195, 235, 235]}, "(0, 0, ζ)": {"ζ = 0": [0, 0, 0, 45, 51, 54, 65, 77, 99, 100, 132, 158, 184, 186, 191, 209, 216, 262], "ζ = 1/8*": [15, 18, 32, 49, 49, 62, 65, 77, 101, 103, 132, 155, 184, 185, 195, 202, 209, 260], "ζ = 1/4": [31, 34, 46, 47, 56, 71, 72, 91, 103, 106, 130, 148, 183, 185, 188, 193, 206, 255], "ζ = 3/8*": [41, 46, 50, 53, 53, 66, 98, 99, 102, 110, 128, 137, 176, 178, 184, 184, 219, 246], "ζ = 1/2": [44, 44, 59, 59, 60, 60, 95, 95, 117, 117, 125, 125, 174, 174, 183, 183, 234, 234]}}, "density_of_states": {"bin_width_cm-1": 20, "percent_of_modes": [0, 7, 19, 12, 7, 13, 7, 2, 3, 18, 4, 7, 2]}, "mean_frequency_cm-1": 119, "mean_frequency_by_element_cm-1": {"Ca": 174, "Br": 91}, "debye_temperature_of_the_mean_frequency_K": 228, "widest_gap_cm-1": 16, "branch_groups": [{"branches": 12, "range_cm-1": [0, 158], "kinetic_energy_percent": {"Br": 89, "Ca": 11}}, {"branches": 6, "range_cm-1": [174, 262], "kinetic_energy_percent": {"Ca": 78, "Br": 22}}], "zero_point_energy_meV_per_atom": 22.1, "vibrational_free_energy_meV_per_atom": {"50 K": 21, "100 K": 13, "200 K": -15, "298 K": -55, "600 K": -221, "1000 K": -502}, "vibrational_entropy_J_per_K_mol_atoms": {"50 K": 8.5, "100 K": 19.3, "200 K": 34.2, "298 K": 43.6, "600 K": 60.8, "1000 K": 73.4}, "isochoric_heat_capacity_J_per_K_mol_atoms": {"50 K": 12.0, "100 K": 19.1, "200 K": 23.1, "298 K": 24.1, "600 K": 24.7, "1000 K": 24.9}, "isochoric_specific_heat_at_298_K_J_per_g_K": 0.361, "mean_on_site_force_constant_N_per_m": {"Ca": 80, "Br": 51}, "rms_displacement_along_one_axis_at_298_K_Å": {"Ca": 0.138, "Br": 0.16}, "rms_displacement_along_one_axis_at_0_K_Å": {"Ca": 0.057, "Br": 0.055}, "rms_displacement_by_axis_at_298_K_Å": {"Ca": {"a": 0.145, "b": 0.14, "c": 0.127}, "Br": {"a": 0.167, "b": 0.165, "c": 0.146}}}, "measured": ["Measured: heat capacity 18 cal/(mol K) (298.15 K).", "Measured: heat capacity 75.1 J/(mol K) (298 K).", "Measured: heat capacity 75.04 J/(mol K) (single crystal, 298 K).", "Measured: standard entropy 130 J/(mol K), or 43.33 J/(K·mol of atoms) (single crystal, 298 K).", "Measured: standard entropy 130 J/(mol K).", "Measured: standard entropy 43.3 J/(K·mol of atoms)."], "ground_state": {"method": "r²SCAN+rVV10", "program": "dft", "energy_above_hull_meV_per_atom": 6, "magnetic_order": "none"}, "notes_on_the_results": {"notes": ["The zone's boundary is listed only where a wave doubles the cell. The softest mode there has 98% of its kinetic energy on Br. Br moves furthest.", "The remaining notes are on the crystal's structure and ground state.", "The crystal lies 6 meV per atom above another structure of this formula, one from Alexandria in space group R-3m."]}, "run_times": {"this_property": ["r²SCAN+rVV10 single point, 31 runs: from 9 s (6 atoms, 64 k-points) to 21 s (12 atoms, 32 k-points) on 4 vCPUs (AMD EPYC), summing to 7.8 min.", "r²SCAN+rVV10 single point, 32 runs (24 atoms, 16 k-points): 7 to 15 s each on 16 vCPUs (AMD EPYC), summing to 5.9 min.", "r²SCAN DFPT permittivity and Born charges with their ground state (6 atoms, 48 k-points, further k-points of its own for the field's response): 16 s on 4 vCPUs (AMD EPYC).", "phonopy, phonon spectrum and thermal properties from given force constants (6 atoms): 2 s on 4 vCPUs (AMD EPYC).", "phonopy, phonon density of states from given force constants (6 atoms): 2 s on 4 vCPUs (AMD EPYC).", "phonopy, phonon dispersion from given force constants (6 atoms): 1 s on 4 vCPUs (AMD EPYC).", "Together these used 2.1 vCPU-hours."]}}